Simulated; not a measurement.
{"formula": "Sr3CdIrO6", "space_group": "R-3c", "property": "effective masses", "method": {"name": "r²SCAN without spin–orbit coupling or phonons, as the bare bands' conductivity masses, averaged over each edge's carriers at 300 K", "program": "The DFT code and BoltzTraP2 26.3.1", "known_error": "Our tests don't cover masses that fail their checks, or that are from a gap under 0.1 eV."}, "notes": ["Carrier masses, by BoltzTraP2 on the DFT code's bands in r²SCAN without spin–orbit coupling, whose gap is 0.08 eV. They are averaged over the carriers in all of a band edge's valleys at 300 K, with one relaxation time, and over magnetic domains. Below, k is in the reciprocal axes of the conventional cell. The figures in these notes are only a guide, and aren't given as values.", "The remaining notes are on the crystal's structure and ground state.", "The ground state's two gaps alone don't show whether spin–orbit coupling has inverted the bands.", "The magnetic orders were compared without spin–orbit coupling, which is strong on Ir, and can change which is lowest.", "r²SCAN can choose the wrong magnetic order, or give one to a crystal that really has none."], "caution": "Some of these results are doubtful; see the notes after them.", "values": {"electron_mass_mₑ": null, "hole_mass_mₑ": null}, "structure": {"cell": {"a": 9.629, "c": 11.688}, "sites": [["Sr", "18e", 0.3625, 0, 0.25], ["Cd", "6a", 0, 0, 0.25], ["Ir", "6b", 0, 0, 0], ["O", "36f", 0.0215, 0.1776, 0.3946]], "relaxed_in": "r²SCAN", "starting_structure": "a calculated one from the Materials Project"}, "ground_state": {"method": "r²SCAN", "program": "dft", "energy_above_hull_meV_per_atom": 0, "magnetic_order": "ferromagnetic", "kind_of_order_is_decided_in_this_method": false}, "notes_on_the_results": {"notes": ["Electrons, whose edge lies at a point near k = (0.18, 0, 0.62): 4.79 mₑ in the ab plane and 2.42 along c, with a harmonic mean of 3.61. Their density-of-states mass, that of one band with both spins which would hold as many carriers as all their valleys do, is 2.83 mₑ. At the edge's own wavevector, the next band of its spin lies 0.16 eV higher. Among the states within 0.1 eV of the edge, that vertical distance falls to zero. The other spin's edge lies about 1.78 eV higher.", "Holes, whose edge lies at the zone-boundary point k = (0.5, 0.5, 0): 3.80 mₑ in the ab plane and 1.84 along c, with a harmonic mean of 2.81. Their density-of-states mass, that of one band with both spins which would hold as many carriers as all their valleys do, is 2.93 mₑ. At the edge's own wavevector, the next band of its spin lies 0.23 eV lower. Among the states within 0.1 eV of the edge, that vertical distance falls to about 0.14 eV. The other spin's edge lies about 0.17 eV lower.", "With a gap under 0.1 eV the masses are unsure, since a slight error in the levels could close it, or change a light mass greatly.", "The remaining notes are on the crystal's structure and ground state.", "The magnetic order is undecided, since the lowest states are too close to rank with confidence.", "A distortion to a lower symmetry strains the crystal by up to 0.9% and shifts atoms by up to 0.04 Å, which is averaged out in the structure that is given.", "Without a U, the gap in r²SCAN of a compound with moments on an open d shell can be several times too narrow."]}, "run_times": {"this_property": ["r²SCAN single point with band energies, 7 runs (22 atoms, 288 k-points, spin-polarised): from 43 s (bands at 1 k-point) to 92 s (bands at 259 k-points) on 16 vCPUs (AMD EPYC), summing to 8.2 min.", "BoltzTraP2, band interpolation and Boltzmann transport (22 atoms, 9 bands, 577 irreducible k-points): 20 s on 4 vCPUs (Intel Xeon).", "Together these used 2.2 vCPU-hours."]}}